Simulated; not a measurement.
{"formula": "ScTi2AlN", "space_group": "P4/mmm", "property": "optical response and colour of a metal", "method": {"name": "r²SCAN", "program": "dft", "known_error": "In our tests on 21 metals, its reflectance near 633 nm missed the measured one by 4 percentage points in the median, but by 19 to 28 in copper, TiN and AuAl₂, and in an earlier test by 38 in VN."}, "notes": ["The spectrum is that of independent particles, without local fields or spin–orbit coupling. The free electrons' damping isn't calculated, but taken as 0.1 eV. The transitions between bands are smeared by 0.1 eV, and their lifetimes, which would smooth peaks and dips, are left out.", "A reflectance is a flat surface's at normal incidence, and the colour is that of its mirror reflection in daylight. They and ε are means over polarisations. The film is free-standing and has that mean ε, and the sunlight is AM1.5G. The sphere is far smaller than the wavelength, and a value for a range is a mean over photon energy.", "The lowest plasmon is taken as the first energy at which ε₁ rises through zero with an ε₂ under 2, or under 5 if that zero is sharp. The strongest peak of energy loss can lie far higher. Over 8 eV ε₁ often grazes zero, so the plasmon can be many eV wide, and another zero could have counted. Its energy hasn't been tested against measurement."], "structure": {"cell": {"a": 4.135, "c": 4.347}, "sites": [["Sc", "1a", 0, 0, 0], ["Ti", "2e", 0, 0.5, 0.5], ["Al", "1c", 0.5, 0.5, 0], ["N", "1b", 0, 0, 0.5]], "relaxed_in": "r²SCAN", "starting_structure": "a calculated one from the Alexandria database"}, "values": {"unscreened_plasma_energy_of_free_electrons_eV": 3.54, "least_unscreened_plasma_energy_over_polarisations_eV": 3.36, "polarisation_of_plasmon_and_onset": "along c", "lowest_plasmon_eV": 14.95, "interband_onset_eV": null, "reflectance_percent": {"450 nm": 56, "550 nm": 48, "633 nm": 49, "650 nm": 49}, "permittivity_at_633_nm": {"ε1": 9.0, "ε2": 20}, "interband_ε2": {"0.5 eV": 22, "0.75 eV": 23, "1 eV": 18, "1.25 eV": 16, "1.5 eV": 13, "2 eV": 20, "3 eV": 15, "5 eV": 6.1}, "colour_CIELAB": {"L*": 76, "a*": 1, "b*": -6, "C*": 6}, "sunlight_absorbed_by_an_opaque_piece_percent": 50, "daylight_through_a_10_nm_film_percent": 22, "width_of_hyperbolic_range_eV": 0.0, "absorption_of_a_small_sphere_in_water_um2_per_um3": {"400 to 700 nm": 12, "700 to 1350 nm": 5.6}, "mean_interband_ε2_from_800_to_2500_nm": 18}, "ground_state": {"method": "r²SCAN", "program": "dft", "energy_above_hull_meV_per_atom": 72, "magnetic_order": "none"}, "notes_on_the_results": {"notes": ["The free electrons' plasma energy is 3.54 eV (3.4 across c and 3.9 along c). The plasmon is given for light polarised along c, where the crystal conducts best. That polarisation's ε₁ first rises through zero at 0.92 eV, but with an ε₂ of 12 that is too damped to count as a plasmon. The lowest zero that is sharp, or has little loss, is the plasmon at 14.95 eV.", "Up to 8 eV, the mean ε₂ of the transitions between bands has local peaks of 23 at 2.5 eV and 9.7 at 5.6 eV. For light polarised along c, the ε₂ of the transitions between bands is already over 1 at 0.3 eV, the lowest energy that is looked at, so no onset is given. A clear window, in which it stays under 1 just above the plasmon, is looked for only where the plasmon lies under 5 eV.", "At 633 nm, depending on the polarisation, it reflects 47% across c and 53% along c, a contrast of 6 points.", "Between 0.5 and 5 eV, a small sphere of it in water absorbs with its most prominent peak at 4.68 eV, where its cross-section for each volume is 64 μm² per μm³ and ε is −2.6 + 6.9i for the polarisation that absorbs most. The sphere's plasmon needs ε₁ near −3.5 and a small ε₂.", "From 4.64 eV to 5.59 eV, ε₁ is negative for one polarisation and positive for another, and that is the widest of several such stretches. But to count as hyperbolic it has to be larger in size than ε₂ in both, and no such range is 0.05 eV wide. Within that stretch it comes nearest at 5.04 eV, where ε is 2.9 + 6.0i across c and −1.8 + 6.6i along c."]}, "run_times": {"this_property": ["r²SCAN single point with independent-particle optics (5 atoms, 768 k-points, 384-point k-mesh for the optics, 61 bands, k·p interpolation between the k-points): 32 s on 4 vCPUs (AMD EPYC)."]}}